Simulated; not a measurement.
{"formula": "W5Mo", "space_group": "Cmmm", "property": "electric field gradients and quadrupole couplings", "method": {"name": "r²SCAN", "program": "dft", "known_error": "In our tests on 74 crystals, 83 quadrupole couplings of various elements lay typically 10% from the measured ones, and within 25% four times in five, though small ones can be far off."}, "notes": ["Spin–orbit coupling is left out, which can move the gradients at and beside W. In our tests it moved some heavy elements' by next to nothing, and Bi's in Bi₂Se₃ by over half."], "caution": "Some of these results are doubtful; see the notes after them.", "values": {"sites": null}, "structure": {"cell": {"a": 4.478, "b": 13.426, "c": 3.167}, "sites": [["W", "2a", 0, 0, 0], ["W", "4i", 0, 0.3336, 0], ["W", "4j", 0, 0.1667, 0.5], ["Mo", "2c", 0.5, 0, 0.5]], "relaxed_in": "r²SCAN", "starting_structure": "a calculated one from the Alexandria database"}, "ground_state": {"method": "r²SCAN", "program": "dft", "energy_above_hull_meV_per_atom": 2, "magnetic_order": "none"}, "notes_on_the_results": {"notes": ["The gradients are for atoms at rest. Vzz is the tensor's principal value of largest size, in 10²¹ V/m², and η its asymmetry. C_Q is the size of eQVzz/h, for ⁹⁵Mo, which has spin 5/2 and Q = −22 mb (Stone, IAEA, INDC(NDS)-0833, 2021). A site's number counts its element's sites in the structure's order. None is given as a value, since a gradient at Mo didn't settle.", "The gradient at Mo didn't settle, since its Vzz of about +0.21 changes by 0.12 on a coarser mesh of k-points.", "Vzz at other sites: W1 +3.39 (with η = 0.83, so of unsure sign), W2 −1.73 (with η = 0.87, so of unsure sign), W3 −0.39. Vzz at W3 is unsure, since it changes much with the k-points.", "At another element's site that isn't called unsure, a coarser mesh of k-points may change the gradient by up to a quarter, or by 0.04 × 10²¹ V/m² where it is small."]}, "run_times": {"this_property": ["r²SCAN single point with electric field gradients (6 atoms, 3,888 k-points): 18 s on 16 vCPUs (AMD EPYC).", "r²SCAN single point with electric field gradients (6 atoms, 1,920 k-points): 27 s on 4 vCPUs (AMD EPYC).", "Together these used 6.6 vCPU-minutes."]}}